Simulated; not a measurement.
{"formula": "Cu12Sb4S13", "space_group": "I-43m", "property": "the elastic constants, and the bulk, shear and Young's moduli, in a hybrid", "method": {"name": "small strains in a hybrid, starting from the crystal as relaxed in r²SCAN0", "program": "dft", "run_in": "r²SCAN0", "in_general": "The crystal is strained slightly along each independent direction, in the hybrid that relaxed it and its own magnetic order. Each cell's atoms are relaxed on a coarse k-mesh, and r²SCAN's change of stress on a fine one corrects for that, except in a magnetic or correlated insulator, or where a strain nearly closes r²SCAN's gap. The moduli are Hill's means at 0 K. The DFT code relaxes the crystal and each strained cell's atoms, and gives the stresses. Our own scripts combine them and fit the constants."}, "values": {"bulk_modulus_in_GPa": null, "shear_modulus_in_GPa": null, "Young's_modulus_in_GPa": null}, "structure": {"cell": {"a": 10.35}, "sites": [["Cu", "12d", 0.25, 0.5, 0], ["Cu", "12e", 0.2206, 0, 0], ["Sb", "8c", 0.2323, 0.2323, 0.2323], ["S", "2a", 0, 0, 0], ["S", "24g", 0.1167, 0.1167, 0.6362]], "relaxed_in": "r²SCAN0", "starting_structure": "a measured one from the Crystallography Open Database"}, "notes_on_the_results": {"notes": ["There are no elastic constants in r²SCAN0. The strained cells are first relaxed in r²SCAN, from the hybrid's structure. There a strain of about 2% moves atoms by up to 0.43 Å, too far for the stresses to be taken as linear in it. So in that functional, and at that lattice, the crystal is very soft along that motion, or unstable."]}, "run_times": {"this_calculation": ["r²SCAN relaxation in a fixed cell for the elastic constants, 3 runs (29 atoms, 7×7×7 k-mesh, spin-polarised): from 4.0 min (6 steps) to 40 min (10 steps) on 16 vCPUs, summing to 71 min."]}}